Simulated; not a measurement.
{"formula": "LiCeNi4", "space_group": "F-43m", "property": "plasma frequency and Fermi velocity", "method": {"name": "r²SCAN", "program": "The DFT code and BoltzTraP2 26.3.1", "known_error": "In our tests on 28 metals, its plasma frequencies missed the measured ones by 13% in the median and were mostly too high, most of all in the magnets Fe and FeSn, at 1.7 and 2.6 times the measured."}, "notes": ["BoltzTraP2 interpolated the bands from 104 irreducible k-points. The sums over the Fermi surface are at 300 K, without spin–orbit coupling. The plasma frequency is Drude's, unscreened. All electrons are taken to have one mean free path λ, which isn't calculated. Correlations that make electrons heavier are left out.", "Where Ce's 4f states lie at the Fermi level, their correlation can make the real velocity and plasma frequency far lower.", "The remaining notes are on the crystal's structure and ground state.", "r²SCAN leaves the 4f electron of trivalent Ce at the Fermi level, which can make an insulator a metal. A partly filled 4f shell has several states in r²SCAN, and a calculation can end in one that is up to 0.1 eV per atom above the lowest."], "values": {"plasma_frequency_eV": 2.85, "rms_fermi_velocity_1e5_m_per_s": 1.73, "resistivity_times_mean_free_path_1e-16_ohm_m2": 11.4}, "structure": {"cell": {"a": 6.873}, "sites": [["Li", "4a", 0, 0, 0], ["Ce", "4c", 0.25, 0.25, 0.25], ["Ni", "16e", 0.6261, 0.6261, 0.6261]], "relaxed_in": "r²SCAN", "starting_structure": "a calculated one from the Alexandria database"}, "ground_state": {"method": "r²SCAN", "program": "dft", "energy_above_hull_meV_per_atom": 0, "magnetic_order": "none"}, "notes_on_the_results": {"notes": ["On their own k-mesh, these sums have 1.41 states per eV and atom at the Fermi level."]}, "run_times": {"this_property": ["r²SCAN single point with band energies, 3 runs (6 atoms, 8×8×8 k-mesh): from 6 s (bands at 45 k-points) to 14 s (bands at 320 k-points) on 4 vCPUs (AMD EPYC), summing to 27 s.", "BoltzTraP2, band interpolation and Boltzmann transport, 2 runs (6 atoms, 7 bands): 5 s (45 irreducible k-points) and 6 s (104 irreducible k-points) on 4 vCPUs (AMD EPYC).", "Together these used 2.5 vCPU-minutes."]}}